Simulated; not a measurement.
{"formula": "MnRh5Pt2", "space_group": "I4/mmm", "property": "relaxed structure and formation energy", "method": {"name": "r²SCAN", "program": "dft", "known_error": "On magnetic metals in our tests, it missed measured formation enthalpies by 0.08 eV per atom and volumes by 2% on average. Its competing phases and elements may have used any of our builds. Put on one zero, their energies agreed within 0.13 meV per atom in nine of ten, but about one magnetic run in fifty ended in another state."}, "notes": ["A learned potential took the relaxation's first steps, and DFT finished it. No distortion of lower symmetry was looked for, except any that an order of spins or orbitals brings, so the crystal may be unstable against one.", "The values with spin–orbit coupling rest on a further run, with no atom moved and the spins started along c. All the others leave it out.", "The hull is built from a list of measured and predicted phases of these elements, in the same method. Most of those were relaxed by a learned potential and then loosely by DFT, which in a few left the potential's cell as it was.", "In our tests the cohesive energies of 22 transition metals missed by 0.4 eV per atom on average, and a compound carries its elements' errors in proportion.", "The states at the Fermi level are averaged over about 0.1 eV.", "A label such as Rh1 counts that element's sites, in the structure's order.", "The formation energy is relative to antiferromagnetic δ-Mn (lower in r²SCAN than its usual form), fcc Rh and fcc Pt.", "Our list of phases has no other structure of this formula, so none was compared.", "r²SCAN can give a metal moments that are too large, or that the real one lacks, and can choose the wrong order."], "caution": "Some of these results are doubtful; see the notes after them.", "structure": {"cell": {"a": 3.831, "c": 15.361}, "sites": [["Mn", "2a", 0, 0, 0], ["Rh", "2b", 0, 0, 0.5], ["Rh", "8g", 0, 0.5, 0.1208], ["Pt", "4e", 0, 0, 0.2511]], "relaxed_in": "r²SCAN", "before_relaxation": {"source": "a calculated one from the Alexandria database", "space_group": "I4/mmm", "cell": {"a": 3.853, "c": 15.48}, "sites": [["Mn", "2a", 0, 0, 0], ["Rh", "2b", 0, 0, 0.5], ["Rh", "8g", 0, 0.5, 0.1198], ["Pt", "4e", 0, 0, 0.2506]]}}, "values": {"formation_energy_eV_per_atom": -0.134, "energy_above_hull_meV_per_atom": 91, "cohesive_energy_eV_per_atom": 5.36, "band_gap_eV": 0.0, "states_at_fermi_level_per_eV_per_atom": 1.21, "unenhanced_sommerfeld_coefficient_mJ_per_K2_per_mol_of_atoms": 2.85, "density_g_per_cm3": 14.14, "volume_Å3_per_atom": 14.09, "magnetic_order": "antiferromagnetic", "kind_of_order_is_decided_in_this_method": false, "net_moment_μB_per_formula_unit": 0.0, "formation_energy_with_spin_orbit_eV_per_atom": -0.136, "band_gap_with_spin_orbit_eV": 0.0, "states_at_fermi_level_with_spin_orbit_per_eV_per_atom": 1.16, "dimensions_of_bonding": 3, "is_polar": false, "nearest_neighbours_Å": {"Mn–Rh": 2.67, "Rh–Rh": 2.67, "Pt–Pt": 2.71}, "neighbours": {"Mn": "12 Rh (8 at 2.67 and 4 at 2.71 Å) [cuboctahedron]", "Rh1": "8 Rh at 2.67 Å and 4 Mn at 2.71 Å [cuboctahedron]", "Rh2": "2 Mn at 2.67 Å, 6 Rh (2 at 2.67 and 4 at 2.71 Å) and 4 Pt (2 at 2.75 and 2 at 2.77 Å) [cuboctahedron]", "Pt": "4 Pt at 2.71 Å and 8 Rh (4 at 2.75 and 4 at 2.77 Å) [cuboctahedron]"}, "shortest_distances_of_other_pairs_Å": {"Mn–Mn": 3.83, "Mn–Pt": 3.86}, "lowest_mixture_of_other_formulas": [{"formula": "Rh", "share_of_atoms": 0.625}, {"formula": "Mn3Pt5", "space_group": "Cmmm", "share_of_atoms": 0.25, "formation_energy_eV_per_atom": -0.642, "structure_is_by_analogy": true}, {"formula": "MnPt3", "space_group": "Pm-3m", "share_of_atoms": 0.125, "formation_energy_eV_per_atom": -0.515, "structure_is_from": "the Materials Project"}], "energy_above_that_mixture_meV_per_atom": 91}, "notes_on_the_results": {"notes": ["The magnetic order is undecided, since the lowest states are too close to rank with confidence."]}, "run_times": {"relaxation_and_ground_state": ["The learned potential PET-OMat, first guess at the structure, which DFT may not use (8 atoms): 11 s on 4 vCPUs (AMD EPYC).", "r²SCAN single point, 6 runs (spin-polarised): from 7 s (8 atoms, 72 k-points) to 26 s (8 atoms, 800 k-points) on 4 vCPUs, summing to 93 s.", "r²SCAN single point, 5 runs (spin-polarised): from 12 s (16 atoms, 200 k-points, light settings) to 41 s (16 atoms, 400 k-points) on 16 vCPUs (AMD EPYC), summing to 2.1 min.", "r²SCAN relaxation, 3 runs (spin-polarised): from 8 s (8 atoms, 400 k-points, 6 steps) to 53 s (16 atoms, 400 k-points, 3 steps) on 16 vCPUs, summing to 84 s.", "r²SCAN single point (8 atoms, 400 k-points, spin-polarised, light settings): 45 s on 4 vCPUs (Intel Xeon).", "r²SCAN single point with band energies (16 atoms, 400 k-points, bands at 282 k-points, spin-polarised): 73 s on 16 vCPUs (AMD EPYC).", "r²SCAN single point with density of states (16 atoms, 96 k-points, 768-point k-mesh for the density of states, spin-polarised): 33 s on 16 vCPUs (AMD EPYC).", "r²SCAN+SOC single point with density of states (16 atoms, 96 k-points, 768-point k-mesh for the density of states): 2.1 min on 16 vCPUs (AMD EPYC).", "Together these used 2.1 vCPU-hours."]}}